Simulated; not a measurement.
{"formula": "SrPt2", "space_group": "Fd-3m", "property": "vacancy", "of": {"defect": "Sr vacancy", "charge": 0}, "method": {"name": "r²SCAN supercell, relaxed in a fixed cell", "program": "dft", "known_error": "In 25 pure metals the vacancy's energy was 0.3 eV from the measured one on average and up to 1.1 eV off; no alloy or metallic compound was checked, and of magnetic compounds only two oxides, whose O vacancies were 0.3 and 0.9 eV too high."}, "notes": ["It is in a supercell of 48 atoms that repeats every 11.1 Å.", "In the compound the chemical potential of Sr is at most its element's, and wherever it is lower, the vacancy costs less by as much.", "The values leave out spin–orbit coupling."], "caution": "Some of these results are doubtful; see the notes after them.", "structure": {"origin_choice": 2, "cell": {"a": 7.821}, "sites": [["Sr", "8a", 0.125, 0.125, 0.125], ["Pt", "16d", 0.5, 0.5, 0.5]], "relaxed_in": "r²SCAN", "starting_structure": "a calculated one from the Materials Project"}, "values": {"formation_energy_with_its_atom_put_in_its_element_eV": 2.0, "the_same_with_no_atom_moved_eV": 2.73, "element_as": "fcc Sr (space group Fm-3m, ferromagnetic in r²SCAN, unlike the real metal; the moments lower that metal by about 8 meV per Sr atom)", "change_of_net_moment_muB": 0.0}, "ground_state": {"method": "r²SCAN", "program": "dft", "energy_above_hull_meV_per_atom": 0, "magnetic_order": "none"}, "notes_on_the_results": {"notes": ["The energy with no atom moved is rough, since it adds the gain by relaxing as found on the relaxation's coarser k-points.", "Relaxing moves the nearest atoms: 12 Pt by 0.05 Å outwards; 4 Sr by 0.38 Å inwards.", "The final run's finer k-points raised the vacancy's energy by 0.15 eV, which is included. A learned potential (PET-OMat) gave DFT its first guess, and found no other low minimum by pushing the atoms around this vacancy. From the undistorted crystal, DFT reached the same energy."]}, "run_times": {"this_property": ["The learned potential PET-OMat, relaxations of a supercell with a vacancy (47 atoms, 1 defect position): 26 s on 16 vCPUs (AMD EPYC).", "r²SCAN relaxation in a fixed cell, 3 runs (16 k-points): from 12 s (47 atoms, 4 steps) to 24 s (47 atoms, 5 steps) on 16 vCPUs (AMD EPYC), summing to 49 s.", "r²SCAN single point, 5 runs (47 atoms): from 16 s (16 k-points, spin-polarised) to 54 s (6×6×6 k-mesh) on 16 vCPUs (AMD EPYC), summing to 2.0 min.", "r²SCAN single point, 3 runs: from 4 s (6 atoms, 128 k-points) to 26 s (47 atoms, 16 k-points) on 4 vCPUs (AMD EPYC), summing to 38 s.", "Together these used 55 vCPU-minutes.", "Its runs, timed or not, include those on the perfect crystal, but not any shared ones behind its element's energy."]}}